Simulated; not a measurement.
{"formula": "BaSr3Co4O12", "space_group": "P1", "property": "infrared spectrum", "method": {"name": "r²SCAN+U (U = 2.3 eV on Co), from the harmonic vibrations at Γ and the Born charges, with those charges from Berry phases, and with the electronic permittivity in PBEsol+U (U = 3.32 eV on Co)", "program": "dft", "known_error": "In our tests of r²SCAN on 200 measured infrared and Raman lines of 41 crystals, half of the frequencies were within 1.6% and nine in ten within 7%, soft ones worst, but no intensity was compared with a measurement; none of those tests was on a magnet."}, "notes": ["By symmetry, the optical modes are 57A, seen in both Raman and infrared spectra.", "Only a few kinds of bond are examined in naming a mode's motion, so it may also stretch others.", "The lines are at their harmonic, transverse frequencies. Stability away from Γ wasn't calculated. Intensities are areas, averaged over directions and for a mole of the formula as it's written. A relative one has the largest as 100. Only the main shares of the kinetic energy are given.", "The remaining notes are on the crystal's structure and ground state.", "In our tests on oxides, the gap in r²SCAN with a U missed measured ones by 0.5 eV on average, and was about as often too wide as too narrow.", "r²SCAN+U can choose the wrong magnetic order, or give one to a crystal that really has none.", "With a U, an order of the d orbitals can distort a crystal far more than it really does."], "caution": "The crystal's structure or ground state is in some doubt; see the notes after the results.", "structure": {"cell": {"a": 4.857, "b": 5.493, "c": 9.394, "alpha": 90.08, "beta": 90.68, "gamma": 90.03}, "sites": [["Ba", "1a", 0, 0, 0], ["Sr", "1a", 0.012, 0.5001, 0.5017], ["Sr", "1a", 0.5037, 0.4985, 0.1692], ["Sr", "1a", 0.5166, 0.9992, 0.6674], ["Co", "1a", 0.1762, 0.4996, 0.8305], ["Co", "1a", 0.3529, 0.9995, 0.3407], ["Co", "1a", 0.6762, 0.4997, 0.8301], ["Co", "1a", 0.8533, 0.9998, 0.3405], ["O", "1a", 0.095, 0.2271, 0.2662], ["O", "1a", 0.1063, 0.772, 0.2662], ["O", "1a", 0.119, 0, 0.4923], ["O", "1a", 0.4082, 0.4998, 0.6797], ["O", "1a", 0.4323, 0.7233, 0.9081], ["O", "1a", 0.4355, 0.2757, 0.9077], ["O", "1a", 0.5893, 0.0002, 0.1886], ["O", "1a", 0.6078, 0.2251, 0.4153], ["O", "1a", 0.6177, 0.7742, 0.415], ["O", "1a", 0.9141, 0.7223, 0.7521], ["O", "1a", 0.9174, 0.277, 0.7519], ["O", "1a", 0.9365, 0.4999, 0.9828]], "relaxed_in": "r²SCAN+U (U = 2.3 eV on Co)", "starting_structure": "a calculated one from the Materials Project"}, "values": {"infrared_active_lines": 57, "strongest_line_cm-1": 484, "its_intensity_km_per_mol": 5047, "total_intensity_km_per_mol": 13016, "highest_polar_longitudinal_frequency_cm-1": 683, "lines": [{"frequency_cm-1": 67, "symmetry": "A", "relative_intensity": 2, "raman_active": true, "kinetic_energy": "Sr 63%, Co 16%"}, {"frequency_cm-1": 75, "symmetry": "A", "relative_intensity": 0, "raman_active": true, "kinetic_energy": "Ba 34%, Co 31%, O 23%"}, {"frequency_cm-1": 82, "symmetry": "A", "relative_intensity": 0, "raman_active": true, "kinetic_energy": "Co 31%, O 28%, Ba 26%"}, {"frequency_cm-1": 90, "symmetry": "A", "relative_intensity": 0, "raman_active": true, "kinetic_energy": "Ba 37%, Sr 36%, Co 16%"}, {"frequency_cm-1": 96, "symmetry": "A", "relative_intensity": 5, "raman_active": true, "kinetic_energy": "Sr 66%, Co 18%"}, {"frequency_cm-1": 98, "symmetry": "A", "relative_intensity": 0, "raman_active": true, "kinetic_energy": "Sr 84%"}, {"frequency_cm-1": 101, "symmetry": "A", "relative_intensity": 0, "raman_active": true, "kinetic_energy": "Sr 67%, O 20%"}, {"frequency_cm-1": 107, "symmetry": "A", "relative_intensity": 0, "raman_active": true, "kinetic_energy": "O 56%, Sr 36%"}, {"frequency_cm-1": 114, "symmetry": "A", "relative_intensity": 0, "raman_active": true, "kinetic_energy": "O 95%"}, {"frequency_cm-1": 121, "symmetry": "A", "relative_intensity": 0, "raman_active": true, "kinetic_energy": "Sr 73%, Ba 25%"}, {"frequency_cm-1": 130, "symmetry": "A", "relative_intensity": 5, "raman_active": true, "kinetic_energy": "Sr 70%, O 16%"}, {"frequency_cm-1": 143, "symmetry": "A", "relative_intensity": 3, "raman_active": true, "kinetic_energy": "Sr 52%, O 36%"}, {"frequency_cm-1": 146, "symmetry": "A", "relative_intensity": 2, "raman_active": true, "kinetic_energy": "Sr 63%, O 28%"}, {"frequency_cm-1": 150, "symmetry": "A", "relative_intensity": 1, "raman_active": true, "kinetic_energy": "O 52%, Sr 35%"}, {"frequency_cm-1": 154, "symmetry": "A", "relative_intensity": 8, "raman_active": true, "kinetic_energy": "Ba 41%, Sr 25%, O 18%"}, {"frequency_cm-1": 165, "symmetry": "A", "relative_intensity": 0, "raman_active": true, "kinetic_energy": "Co 54%, O 34%"}, {"frequency_cm-1": 167, "symmetry": "A", "relative_intensity": 5, "raman_active": true, "kinetic_energy": "O 40%, Ba 35%, Co 17%"}, {"frequency_cm-1": 183, "symmetry": "A", "relative_intensity": 2, "raman_active": true, "kinetic_energy": "Sr 82%"}, {"frequency_cm-1": 199, "symmetry": "A", "relative_intensity": 0, "raman_active": true, "kinetic_energy": "O 95%", "motion": "stretches Co–O"}, {"frequency_cm-1": 229, "symmetry": "A", "relative_intensity": 0, "raman_active": true, "kinetic_energy": "O 73%, Co 27%"}, {"frequency_cm-1": 255, "symmetry": "A", "relative_intensity": 0, "raman_active": true, "kinetic_energy": "O 56%, Co 44%"}, {"frequency_cm-1": 302, "symmetry": "A", "relative_intensity": 0, "raman_active": true, "kinetic_energy": "Co 73%, O 27%"}, {"frequency_cm-1": 304, "symmetry": "A", "relative_intensity": 0, "raman_active": true, "kinetic_energy": "Co 67%, O 33%"}, {"frequency_cm-1": 308, "symmetry": "A", "relative_intensity": 0, "raman_active": true, "kinetic_energy": "Co 74%, O 26%"}, {"frequency_cm-1": 309, "symmetry": "A", "relative_intensity": 0, "raman_active": true, "kinetic_energy": "O 65%, Co 35%"}, {"frequency_cm-1": 329, "symmetry": "A", "relative_intensity": 0, "raman_active": true, "kinetic_energy": "O 92%"}, {"frequency_cm-1": 341, "symmetry": "A", "relative_intensity": 0, "raman_active": true, "kinetic_energy": "O 92%"}, {"frequency_cm-1": 350, "symmetry": "A", "relative_intensity": 0, "raman_active": true, "kinetic_energy": "O 94%"}, {"frequency_cm-1": 368, "symmetry": "A", "relative_intensity": 0, "raman_active": true, "kinetic_energy": "O 99%"}, {"frequency_cm-1": 413, "symmetry": "A", "relative_intensity": 17, "raman_active": true, "kinetic_energy": "O 86%"}, {"frequency_cm-1": 417, "symmetry": "A", "relative_intensity": 7, "raman_active": true, "kinetic_energy": "O 85%"}, {"frequency_cm-1": 423, "symmetry": "A", "relative_intensity": 2, "raman_active": true, "kinetic_energy": "O 88%"}, {"frequency_cm-1": 427, "symmetry": "A", "relative_intensity": 2, "raman_active": true, "kinetic_energy": "O 86%"}, {"frequency_cm-1": 436, "symmetry": "A", "relative_intensity": 0, "raman_active": true, "kinetic_energy": "O 95%", "motion": "stretches Co–O"}, {"frequency_cm-1": 444, "symmetry": "A", "relative_intensity": 0, "raman_active": true, "kinetic_energy": "O 94%", "motion": "stretches Co–O"}, {"frequency_cm-1": 452, "symmetry": "A", "relative_intensity": 0, "raman_active": true, "kinetic_energy": "O 87%", "motion": "stretches Co–O"}, {"frequency_cm-1": 455, "symmetry": "A", "relative_intensity": 0, "raman_active": true, "kinetic_energy": "O 89%", "motion": "stretches Co–O"}, {"frequency_cm-1": 460, "symmetry": "A", "relative_intensity": 5, "raman_active": true, "kinetic_energy": "O 89%", "motion": "stretches Co–O"}, {"frequency_cm-1": 465, "symmetry": "A", "relative_intensity": 10, "raman_active": true, "kinetic_energy": "O 88%", "motion": "stretches Co–O"}, {"frequency_cm-1": 484, "symmetry": "A", "relative_intensity": 100, "raman_active": true, "kinetic_energy": "O 65%, Co 35%", "motion": "stretches Co–O"}, {"frequency_cm-1": 492, "symmetry": "A", "relative_intensity": 0, "raman_active": true, "kinetic_energy": "O 66%, Co 34%", "motion": "stretches Co–O"}, {"frequency_cm-1": 497, "symmetry": "A", "relative_intensity": 0, "raman_active": true, "kinetic_energy": "O 52%, Co 48%"}, {"frequency_cm-1": 501, "symmetry": "A", "relative_intensity": 0, "raman_active": true, "kinetic_energy": "O 99%", "motion": "stretches Co–O"}, {"frequency_cm-1": 506, "symmetry": "A", "relative_intensity": 0, "raman_active": true, "kinetic_energy": "Co 59%, O 41%"}, {"frequency_cm-1": 513, "symmetry": "A", "relative_intensity": 0, "raman_active": true, "kinetic_energy": "O 98%", "motion": "stretches Co–O"}, {"frequency_cm-1": 535, "symmetry": "A", "relative_intensity": 0, "raman_active": true, "kinetic_energy": "O 95%", "motion": "stretches Co–O"}, {"frequency_cm-1": 546, "symmetry": "A", "relative_intensity": 0, "raman_active": true, "kinetic_energy": "O 97%", "motion": "stretches Co–O"}, {"frequency_cm-1": 560, "symmetry": "A", "relative_intensity": 1, "raman_active": true, "kinetic_energy": "O 98%", "motion": "stretches Co–O"}, {"frequency_cm-1": 576, "symmetry": "A", "relative_intensity": 1, "raman_active": true, "kinetic_energy": "O 98%", "motion": "stretches Co–O"}, {"frequency_cm-1": 589, "symmetry": "A", "relative_intensity": 33, "raman_active": true, "kinetic_energy": "O 67%, Co 33%", "motion": "stretches Co–O"}, {"frequency_cm-1": 596, "symmetry": "A", "relative_intensity": 3, "raman_active": true, "kinetic_energy": "O 67%, Co 33%", "motion": "stretches Co–O"}, {"frequency_cm-1": 611, "symmetry": "A", "relative_intensity": 34, "raman_active": true, "kinetic_energy": "O 66%, Co 34%", "motion": "stretches Co–O"}, {"frequency_cm-1": 636, "symmetry": "A", "relative_intensity": 0, "raman_active": true, "kinetic_energy": "O 55%, Co 45%", "motion": "stretches Co–O"}, {"frequency_cm-1": 662, "symmetry": "A", "relative_intensity": 0, "raman_active": true, "kinetic_energy": "O 72%, Co 28%", "motion": "stretches Co–O"}, {"frequency_cm-1": 666, "symmetry": "A", "relative_intensity": 1, "raman_active": true, "kinetic_energy": "O 98%", "motion": "stretches Co–O"}, {"frequency_cm-1": 672, "symmetry": "A", "relative_intensity": 0, "raman_active": true, "kinetic_energy": "O 89%", "motion": "stretches Co–O"}, {"frequency_cm-1": 683, "symmetry": "A", "relative_intensity": 0, "raman_active": true, "kinetic_energy": "O 74%, Co 26%", "motion": "stretches Co–O"}]}, "ground_state": {"method": "r²SCAN+U", "program": "dft", "energy_above_hull_meV_per_atom": 8, "magnetic_order": "ferrimagnetic"}, "notes_on_the_results": {"notes": ["HSE06 gave no electronic permittivity. In HSE06 the crystal doesn't keep its magnetic order. So PBEsol stood in for HSE06, with a U of 3.32 eV on Co. In our tests PBEsol+U's value was 8 to 34% above HSE06's in seven magnets, and 81% in one with a narrow gap, so it doesn't compare well with another crystal's in HSE06.", "The Born charges, as means over directions and each element's atoms, are 3.00 for Ba, 2.79 for Sr, 3.01 for Co and −1.95 for O. A line's dipole needn't follow from the mean Born charges, since their principal values run from 1.36 to 5.76 for Co and from −2.94 to −0.91 for O.", "The remaining notes are on the crystal's structure and ground state.", "The crystal's relaxation moved far from the starting structure.", "The crystal's structure is within 0.1 Å of space group Pm.", "The crystal's relaxation began in space group Pmm2 with 20 atoms in the primitive cell, and didn't keep that symmetry.", "Its opposed Co moments are equal, as in an antiferromagnet, and it counts as ferrimagnetic only because no symmetry relates their sites.", "The pattern of the opposed spins is in doubt, since the order that was lowest in rougher runs seems to lack a change of structure by which the ground state gained."]}, "run_times": {"this_property": ["r²SCAN+U finite-difference Γ-point phonons with their ground state (20 atoms, 60 k-points, spin-polarised): 53 min on 16 vCPUs (AMD EPYC).", "r²SCAN+U single point with Berry-phase polarisation, 121 runs (20 atoms, 108 k-points, spin-polarised): 36 to 72 s each on 16 vCPUs, summing to 1.7 h.", "HSE06 single point (20 atoms, 16 k-points, spin-polarised): 27 min on 16 vCPUs (AMD EPYC).", "PBEsol+U single point, 4 runs (20 atoms, spin-polarised): from 21 s (24 k-points, light settings) to 54 s (50 k-points) on 4 vCPUs, summing to 2.4 min.", "PBEsol+U single point (20 atoms, 150 k-points, spin-polarised): 44 s on 16 vCPUs (AMD EPYC).", "PBEsol+U search for the lowest filling of the orbitals, 2 runs (20 atoms, 12 k-points, spin-polarised, light settings): 19 s to 1.8 min each on 4 vCPUs (AMD EPYC).", "PBEsol+U single point with band energies, 2 runs (20 atoms, 150 k-points, spin-polarised): 41 s (bands at 60 k-points) and 81 s (bands at 252 k-points) on 16 vCPUs (AMD EPYC).", "PBEsol+U DFPT permittivity and Born charges with their ground state (20 atoms, 96 k-points, 720-point k-mesh for the field's response in a reduced basis, spin-polarised): 7.7 min on 32 vCPUs (AMD EPYC).", "Together these used 53 vCPU-hours."]}}